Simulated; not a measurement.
{"formula": "CeI2Br2", "space_group": "C2/c", "property": "electric field gradients and quadrupole couplings", "method": {"name": "r²SCAN+rVV10", "program": "dft", "known_error": "In our tests on 74 crystals, 83 quadrupole couplings of various elements lay typically 10% from the measured ones, and within 25% four times in five, though small ones can be far off."}, "notes": ["The gradients are for atoms at rest. Vzz is the tensor's principal value of largest size. A coupling is the size of eQVzz/h, for the isotope's tabulated quadrupole moment Q (Stone, IAEA, INDC(NDS)-0833, 2021).", "Spin–orbit coupling is left out, which can move the gradients at and beside Ce and I. In our tests it moved some heavy elements' by next to nothing, and Bi's in Bi₂Se₃ by over half.", "The remaining notes are on the crystal's structure and ground state.", "r²SCAN leaves the 4f electron of trivalent Ce at the Fermi level, which can make an insulator a metal. A partly filled 4f shell has several states in r²SCAN, and a calculation can end in one that is up to 0.1 eV per atom above the lowest.", "With spin–orbit coupling a gap in r²SCAN+rVV10 is usually too narrow, so it needn't be nearer the real one than the gap without."], "caution": "The crystal's structure or ground state is in some doubt; see the notes after the results.", "values": {"sites": {"Ce": {"Vzz_1e21_V_per_m2": -6.91, "asymmetry": 0.77}, "I": {"Vzz_1e21_V_per_m2": -16.0, "asymmetry": 0.3, "isotope": "127I", "quadrupole_coupling_size_MHz": 266, "highest_NQR_line_MHz": 78.3}, "Br": {"Vzz_1e21_V_per_m2": 4.76, "asymmetry": 0.53, "Vzz_axis": "towards a neighbouring Ce", "isotope": "79Br", "quadrupole_coupling_size_MHz": 35.5, "highest_NQR_line_MHz": 18.6}}}, "structure": {"cell": {"a": 13.411, "b": 8.038, "c": 7.343, "beta": 90.29}, "sites": [["Ce", "4e", 0, 0.1711, 0.25], ["I", "8f", 0.128, 0.1228, 0.9101], ["Br", "8f", 0.1283, 0.3814, 0.4037]], "relaxed_in": "r²SCAN+rVV10", "starting_structure": "a calculated one, made by putting other elements into a structure from the Materials Project or the Crystallography Open Database and relaxing it with the learned potential PET-OMat"}, "ground_state": {"method": "r²SCAN+rVV10", "program": "dft", "energy_above_hull_meV_per_atom": 141, "magnetic_order": "none"}, "notes_on_the_results": {"notes": ["By Löwdin's projections, Br's p orbital along the axis of Vzz holds 1.68 electrons, and the two across it 1.79 each on average. These counts move charge from anions to cations, so they compare only between sites with like neighbours, and to about 0.03 electron. In our tests an imbalance of under 0.2 electron followed the gradient poorly.", "The remaining notes are on the crystal's structure and ground state.", "At its size, the gap in r²SCAN+rVV10 is typically 20 to 40% too narrow, by our tests, and can be under half the real one.", "Its Ce comes out tetravalent, with no moment, which is doubtful in a compound without N, O, F or Cl: in our tests Ce was trivalent in all 30 such compounds that had a gap and a measured structure, though most of their formulas ask for that. So the real crystal, if it exists, may have moments on Ce, and then a narrower gap or none, whatever the method's usual error."]}, "run_times": {"this_property": ["r²SCAN+rVV10 single point with electric field gradients (10 atoms, 96 k-points): 72 s on 16 vCPUs (Intel Xeon).", "r²SCAN+rVV10 single point (10 atoms, 96 k-points): 37 s on 16 vCPUs (Intel Xeon).", "Together these used 29 vCPU-minutes."]}}